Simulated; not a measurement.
{"formula": "WCo7", "space_group": "P-6m2", "property": "dilute substitutional solute", "of": {"solute": "Sn"}, "method": {"name": "r²SCAN supercell, relaxed in a fixed cell and corrected for its strain", "program": "dft", "known_error": "In pure non-magnetic metals, plain r²SCAN missed 22 measured heats of solution by 0.13 eV on average and up to 0.5, 32 changes of volume by 0.6 Å³ and up to 3.8, with transition metals' the worst, and 18 bindings with a vacancy by 0.07 eV and up to 0.2, and all three heats at saturation were 0.3 to 0.7 eV too high; no compound was checked; no magnet was checked in this functional."}, "notes": ["One atom of Sn took the place of one of W or Co in a ferromagnetic supercell of 64 atoms that repeats every 9.5 Å, and the atoms were relaxed in the fixed cell. Each of four unlike sites was calculated.", "No site between the atoms was calculated. Each relaxation kept its starting symmetry, so a lower form with less would have been missed. Zero-point motion and the entropy of vibrations are left out.", "An element's sites are numbered in the order in which the structure lists them.", "The values leave out spin–orbit coupling.", "The remaining notes are on the crystal's structure and ground state.", "r²SCAN puts the magnetic metals Cr, Fe and Co too low in energy beside many of their compounds, so one that has been made can seem unstable, most of all where that element is among its competing phases.", "r²SCAN can give a metal moments that are too large, or that the real one lacks, and can choose the wrong order."], "structure": {"cell": {"a": 5.03, "c": 4.048}, "sites": [["W", "1a", 0, 0, 0], ["Co", "1d", "1/3", "2/3", 0.5], ["Co", "3j", 0.4991, 0.5009, 0], ["Co", "3k", 0.8277, 0.1723, 0.5]], "relaxed_in": "r²SCAN", "starting_structure": "an ordered model of a disordered alloy, made by putting other elements into a structure from the Materials Project or the Crystallography Open Database and relaxing it with the learned potential PET-OMat"}, "values": {"replaces": "W", "heat_of_solution_from_its_element_eV": 0.11, "chemical_potential_of_the_replaced_atom_for_that_heat_from_its_element_eV": 0.0, "heat_of_solution_at_saturation_eV": 0.11, "change_of_volume_Å3_per_solute_atom": 5.9}, "ground_state": {"method": "r²SCAN", "program": "dft", "energy_above_hull_meV_per_atom": 161, "magnetic_order": "ferromagnetic"}, "notes_on_the_results": {"notes": ["Its heat of solution on W is 0.11 eV, counted from grey Sn (space group Fd-3m). That is for the growth of the host that favours the solute most, with a chemical potential, counted from the element at 0 K, of 0.00 eV for W, in equilibrium with elemental Co. It would be 0.63 eV on Co1, 1.17 eV on Co3 and 1.28 eV on Co2, in the growth that favours each. None of the compounds of Sn that were calculated would form first in that growth, so the heat at saturation is the same. The higher that is, the less dissolves. The host lies 161 meV per atom above its competing phases, which set the chemical potentials. Its own atoms' are on average that much higher, and one element's may be several times that, which would shift the heats. r²SCAN puts grey tin about 0.1 eV too low beside the metal, which raises a heat that is counted from it.", "Relaxing moves the nearest atoms: 12 Co by 0.05 Å outwards on average. By the cell's stress and the host's bulk modulus, each atom of Sn would swell the crystal by 5.9 Å³, or 54% of a mean atom's volume. For the fixed cell's strain, 0.02 eV has been taken off its energy there. The Sn has next to no moment. It changes the crystal's net moment by +2.39 μB."]}, "run_times": {"this_property": ["Choice of a supercell: 2 s on 16 vCPUs (AMD EPYC).", "r²SCAN single point, 3 runs (8 atoms, 1,728 k-points, spin-polarised): 71 s to 2.0 min each on 4 vCPUs (AMD EPYC), summing to 5.0 min.", "r²SCAN single point, 4 runs (64 atoms, 6×6×6 k-mesh, spin-polarised): 6.2 to 11 min each on 32 vCPUs (AMD EPYC), summing to 32 min.", "r²SCAN relaxation in a fixed cell, 8 runs (64 atoms, 3×3×3 k-mesh, spin-polarised): from 3.4 min (6 steps) to 6.6 min (4 steps) on 16 vCPUs (AMD EPYC), summing to 33 min.", "Together these used 26 vCPU-hours.", "Its runs, timed or not, include those on the perfect crystal, but not any shared ones behind its elements' energies and its competing phases."]}}